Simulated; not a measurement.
{"what": "the F 1s, Hf 4f, Ti 2p and O 1s XPS lines at a defect", "defect": "F in place of O", "place": "2.0 Å from the electrode's outer plane at interface 1", "stack": "orthorhombic Hf₀.₅Zr₀.₅O₂ between TiN(111) electrodes with 5.6 more O per nm²", "series": ["XPS lines: F in place of O, in a stack of orthorhombic Hf₀.₅Zr₀.₅O₂ between TiN(111) electrodes with 5.6 more O per nm², by its depth", "XPS lines: Impurities in place of O at interface 1, in a stack of orthorhombic Hf₀.₅Zr₀.₅O₂ between TiN(111) electrodes with 5.6 more O per nm², by the element", "XPS lines: F in place of O at the interface, for orthorhombic Hf₀.₅Zr₀.₅O₂ between electrodes, by the electrode"], "model": "The clean cell has 374 atoms and an area of 160 Å², with sides of 15.2 and 10.5 Å. It repeats the electrode and the oxide with no vacuum, so it's a shorted capacitor with two interfaces, whose outer planes of metal are 18.1 Å apart. The electrode is 7 atomic planes of rock-salt TiN(111), ending in Ti. It's strained by +1.6% and +1.3% in the plane, to fit the oxide, which has r²SCAN's lattice. The oxide has 9 O atoms beyond its formula for each interface. Its interior is polarised across the layers, from interface 2 towards interface 1, and its planes of Hf and Zr alternate. From interface 1 to 2, its planes of 12 cations have 20, 24, 25, 24, 24, 24 and 21 O atoms before, between and after them. The oxide's first layer at interface 1 is polarised the other way, which makes a head-to-head wall about 5 Å in, with an extra O atom. The learned potential PET-MAD annealed its faces from 2200 K, with springs that kept the electrode whole and the layers from mixing. r²SCAN took the lowest of 3 such stacks, tried 14 local disturbances on it (none of the last round lowered it by over 0.06 eV), and relaxed its atoms and period. It is one model, and a real interface has many structures. The Zr atoms at the head-to-head wall can trap electrons, which then count in the charge state of a defect beside them.", "method": "XPS binding energies by ΔSCF in VASP 6.6.1, with plane waves to 420 eV and PAW potentials, in the meta-GGA r²SCAN, the meta-GGA LAK and the GGA PBEsol, each self-consistent. A binding energy is the total energy with one core electron taken from one atom, less the ground state's, with the atoms held. The valence electrons relax about the hole. The hole is spherical and has no spin, and the other core electrons are frozen, so there are no multiplets, spin–orbit splittings, satellites or widths. The structures were relaxed beforehand in our DFT code's r²SCAN. The runs have the one k-point (¼, ¼, 0), 0.2 eV of Gaussian smearing and no spin. The electron goes to the Fermi level, so the cell stays neutral. The hole's periodic images are removed by this study's own model of a Gaussian charge between grounded plates, with the oxide's calculated optical permittivity. The metal's electrons screen the hole, partly on its own atom, whose gain is counted in the bands within about 1 eV of the Fermi level. Holes are made only in the metal and within about 5.5 Å of it, since in so small a cell a further one and its images can pull the oxide's conduction band down to the Fermi level. The defect has the lowest form that a search found near its site, from starts that were built by rule or proposed by learned potentials. It's named as it was built, and its bonds show what it became. Only a few of the added and near atoms have a hole. Most near ones were picked for a bond to an added atom or for the largest change of their potential in our DFT code, so they aren't typical. The Fermi level sets its charge. Its own images are removed by that model too, with the static permittivity and a charge that is fitted to the far atoms' levels. The PAW files are F, Hf_sv_GW, N, O, Ti_sv and Zr_sv. Where mixing didn't settle, a run went on by direct minimisation, and any error from FEXCP is that first try's.", "known_errors": "Against measurements, this study's HSE06 values (r²SCAN's at metals) were off on average by 0.32 eV (28.4%) in 55 shifts of atoms at interfaces or defects (with the right sign in 50 of the 51 of 0.3 eV or more), 0.33 eV (12.1%) in 16 shifts between layers (with the right sign in 16 of the 16 of 0.3 eV or more) and 0.42 eV (42% of a typical shift of 1 eV) in 38 lines counted from another element's or from a metal's Fermi level. Our marks are 25% with nine right signs in ten for each of the first two groups, and 0.5 eV for the third. By those, the first misses. Without GeO₂'s values, whose miss led us to change Ge's PAW file, the first group was 0.29 eV (26.6%) off, and the first misses. 49 more measured values have no calculated one. A measured peak's assignment to a bonding is itself often inferred, and some were measured on another shell, as Ga's and Ge's 3d. Of the shifts in the first two groups, O's 12 were 0.50 eV (32.1%) off. As a test of the frozen core, HSE06's shifts between gas molecules were set against all-electron ΔSCF in PySCF: F 1s was, on average over 9 shifts, 0.05 eV (3%) off, mostly too large; Hf 4f was, on average over 3 shifts, 0.29 eV (21%) too large; Ti 2p was, in one shift, 0.29 eV (7%) too large; O 1s was, on average over 15 shifts, 0.02 eV (1%) off. The oxide's binding energies include this model's interface dipole, and are probably too high: against 18 measurements, such stacks' barriers for electrons in our DFT code's HSE06 were 0.8 eV off on average (25%) with oxidised interfaces and 1.3 eV (42%) with stoichiometric ones, mostly too low. In r²SCAN, in two stacks on Ru, a 4 × 4 mesh of k-points lowered the metal's line by 0.12 to 0.13 eV, which can be most of a metal atom's shift, and six of the oxide's by up to 0.06 eV (6% of a shift of 1 eV). In four stacks, twice the area moved eight of the oxide's lines by −0.07 to +0.12 eV. It raised most those whose hole draws part of an electron into the oxide, as happens where the barrier is low. ", "notes": ["The oxide's first layer at interface 1 is polarised the other way, which makes a head-to-head wall about 5 Å in, with an extra O atom. The Zr atoms at the head-to-head wall can trap electrons, which then count in the charge state of a defect beside them.", "No value is given where the hole and its periodic images pull an empty level of the oxide down to the Fermi level, and so draw electrons from the metal, which sudden photoemission need not do. That is so in r²SCAN, LAK and PBEsol for Hf299 in the clean stack, Hf303 in the clean stack, Hf308 in the clean stack, O186 in the clean stack and O174 in the clean stack.", "A hole within 3.5 Å of the metal can take much of an electron from it. Its value is then that of this well-screened state, which lies up to about 1 eV under the poorly screened one, may hold only part of the line's intensity, and doesn't count in a mean line. That is so in r²SCAN, LAK and PBEsol for Hf157 in the clean stack and Hf157 with the defect."], "conventions": "A shift is positive where the binding energy is higher, and counts from a layer's mean line in the clean stack: Hf 4f and O 1s from that of the orthorhombic Hf₀.₅Zr₀.₅O₂ and Ti 2p from that of the electrode. A mean line is that of the layer's regular inner atoms, with their mean initial state and the mean screening of up to three of them. In the oxide they are those 3 to 5.5 Å from the metal, which screens them more than it would a thick film, and so unevenly that this zero is uncertain by a few tenths of an eV. A shift's initial-state part is that of the core's Kohn–Sham level in the ground state, and its final-state part is the rest, which comes from how the hole is screened. Each binding energy is calculated as a difference from the same line in a gas, and put on an absolute scale by the measured F 1s at 694.23 eV in HF (as given in Huang, J. Chem. Theory Comput., 20, 7990, 2024), Ti 2p₃/₂ at 465.4 eV in TiCl₄ (as given in Kahk, Faraday Discuss., 236, 364, 2022) and O 1s at 539.9 eV in H₂O (as given in Huang, J. Chem. Theory Comput., 20, 7990, 2024). A shift uses no measured value. Bader charges are our DFT code's, in r²SCAN, without the hole. Atoms keep their numbers in the clean stack. A depth counts from the plane that divides two layers, which an interface's own atoms can lie on either side of. Added atoms follow the last. A change is an atom's binding energy with the defect, less its own in the clean stack. Places in Å count from the defect's centre, with z across the layers.", "mean_lines_of_the_clean_stack": [{"line": "Ti 2p", "layer": "electrode", "inner_atoms": 40, "of_which_a_hole_counts_in_the_mean": 1, "shift_eV": "the zero", "Ti 2p₃/₂ binding energy from the Fermi level, eV": {"r²SCAN": 455.15, "LAK": 455.02, "PBEsol": 455.59}, "standard_deviation_of_their_initial_state_shifts_in_PBEsol_eV": 0.03}, {"line": "Hf 4f", "layer": "orthorhombic Hf₀.₅Zr₀.₅O₂", "inner_atoms": 12, "of_which_a_hole_counts_in_the_mean": 0, "shift_eV": "the zero", "standard_deviation_of_their_initial_state_shifts_in_PBEsol_eV": 0.11}, {"line": "O 1s", "layer": "orthorhombic Hf₀.₅Zr₀.₅O₂", "inner_atoms": 49, "of_which_a_hole_counts_in_the_mean": 1, "shift_eV": "the zero", "O 1s binding energy from the Fermi level, eV": {"r²SCAN": 531.78, "LAK": 531.75, "PBEsol": 531.77}, "standard_deviation_of_their_initial_state_shifts_in_PBEsol_eV": 0.37, "part of the line that is screening by the other layers, in the continuum model, eV": -0.31}], "the_same_atoms_in_the_clean_stack": [{"atom": "Hf157", "place": "3.0 Å into the orthorhombic Hf₀.₅Zr₀.₅O₂ from the electrode's outer plane at interface 1", "bonds_angstrom": {"O361": 2.05, "O183": 2.087, "O171": 2.1, "O170": 2.126, "O182": 2.158, "O146": 2.348, "O145": 2.828}, "bader_charge": 2.52, "Hf 4f binding energy from the Fermi level, less that of gaseous HfF₄ from the vacuum, eV": {"r²SCAN": -8.4, "LAK": -8.26, "PBEsol": -8.36}, "its_gain_of_electrons_with_the_hole_in_r²SCAN": 0.66}, {"atom": "Ti128", "place": "in the electrode's outer plane at interface 1", "bonds_angstrom": {"N107": 2.058, "N108": 2.059, "N111": 2.084, "O359": 2.136, "O357": 2.329, "O146": 2.388}, "bader_charge": 1.72, "Ti 2p shift, eV": {"r²SCAN": -0.28, "LAK": -0.31, "PBEsol": -0.23}, "parts_of_PBEsol's_shift_eV": {"initial_state": 0.01, "final_state": -0.24}, "Ti 2p₃/₂ binding energy from the Fermi level, eV": {"r²SCAN": 454.88, "LAK": 454.71, "PBEsol": 455.37}}, {"atom": "O148", "place": "1.5 Å outside the electrode's outer plane at interface 1", "bonds_angstrom": {"Ti130": 2.138, "Hf160": 2.231, "Hf161": 2.311, "Ti126": 2.341, "Ti131": 2.351}, "bader_charge": -1.44, "O 1s shift, eV": {"r²SCAN": -0.17, "LAK": -0.12, "PBEsol": -0.16}, "parts_of_PBEsol's_shift_eV": {"initial_state": 0.36, "final_state": -0.52}, "O 1s binding energy from the Fermi level, eV": {"r²SCAN": 531.62, "LAK": 531.63, "PBEsol": 531.61}}], "with_the_defect": [{"place": "2.0 Å into the orthorhombic Hf₀.₅Zr₀.₅O₂ from the electrode's outer plane at interface 1", "new_bonds_angstrom": {"Ti131–F375": 2.2, "Hf157–F375": 2.17, "Hf159–F375": 2.13}, "atoms_with_a_hole": [{"atom": "F375", "which": "added", "place": "2.0 Å into the orthorhombic Hf₀.₅Zr₀.₅O₂ from the electrode's outer plane at interface 1", "bonds_angstrom": {"Hf159": 2.132, "Hf157": 2.174, "Ti131": 2.202}, "bond_angles_degrees": [93, 106, 146], "bader_charge": -0.85, "F 1s binding energy from the Fermi level, eV": {"r²SCAN": 686.18, "LAK": 686.25, "PBEsol": 686.1}, "its_gain_of_electrons_with_the_hole_in_r²SCAN": -0.01}, {"atom": "Hf157", "which": "bonded to the added F", "place": "3.0 Å into the orthorhombic Hf₀.₅Zr₀.₅O₂ from the electrode's outer plane at interface 1", "bonds_angstrom": {"O361": 2.054, "O183": 2.094, "O171": 2.104, "O170": 2.112, "O182": 2.151, "F375": 2.174}, "bader_charge": 2.4, "Hf 4f binding energy from the Fermi level, less that of gaseous HfF₄ from the vacuum, eV": {"r²SCAN": -8.81, "LAK": -8.67, "PBEsol": -8.7}, "its_gain_of_electrons_with_the_hole_in_r²SCAN": 0.59, "change_eV": {"r²SCAN": -0.41, "LAK": -0.42, "PBEsol": -0.34}, "parts_of_PBEsol's_change_eV": {"initial_state": -0.36, "final_state": 0.02}}, {"atom": "Ti128", "which": "3.5 Å from the defect's centre", "place": "in the electrode's outer plane at interface 1", "bonds_angstrom": {"N108": 2.08, "N107": 2.087, "N111": 2.091, "O359": 2.173, "O357": 2.291}, "bader_charge": 1.33, "Ti 2p shift, eV": {"r²SCAN": -0.48, "LAK": -0.47, "PBEsol": -0.47}, "parts_of_PBEsol's_shift_eV": {"initial_state": -0.32, "final_state": -0.15}, "Ti 2p₃/₂ binding energy from the Fermi level, eV": {"r²SCAN": 454.67, "LAK": 454.55, "PBEsol": 455.13}, "change_eV": {"r²SCAN": -0.2, "LAK": -0.16, "PBEsol": -0.24}, "parts_of_PBEsol's_change_eV": {"initial_state": -0.33, "final_state": 0.09}}, {"atom": "O148", "which": "2.3 Å from the defect's centre", "place": "1.5 Å into the orthorhombic Hf₀.₅Zr₀.₅O₂ from the electrode's outer plane at interface 1", "bonds_angstrom": {"Ti130": 2.033, "Hf160": 2.141, "Hf161": 2.268, "Ti126": 2.402, "Ti131": 2.636}, "bader_charge": -1.4, "O 1s shift, eV": {"r²SCAN": -0.48, "LAK": -0.46, "PBEsol": -0.45}, "parts_of_PBEsol's_shift_eV": {"initial_state": -0.02, "final_state": -0.43}, "O 1s binding energy from the Fermi level, eV": {"r²SCAN": 531.3, "LAK": 531.29, "PBEsol": 531.32}, "its_gain_of_electrons_with_the_hole_in_r²SCAN": -0.01, "change_eV": {"r²SCAN": -0.32, "LAK": -0.34, "PBEsol": -0.29}, "parts_of_PBEsol's_change_eV": {"initial_state": -0.38, "final_state": 0.09}}], "near_atoms_angstrom": {"F375": [0.0, 0.0, 0.0], "Hf159": [0.65, 1.89, 0.73], "Hf157": [-1.87, -0.43, 1.02], "Ti131": [0.98, 0.3, -1.95], "O148": [1.31, -1.88, -0.5], "O182": [-0.73, 0.97, 2.17], "O175": [1.63, 0.33, 1.99], "O361": [-2.06, -1.42, -0.78], "O183": [-0.56, -1.87, 1.78], "O360": [2.43, 0.93, -0.55], "Ti127": [-2.11, 0.32, -2.02], "Hf161": [2.8, -0.78, 0.8], "N106": [-0.51, -0.62, -3.03], "Ti126": [-0.52, -2.39, -1.97], "Zr193": [0.31, -0.6, 3.37], "Ti128": [-0.47, 2.91, -1.96], "Hf160": [0.69, -3.42, 0.85]}, "PBEsol's initial-state changes of the near atoms' lines, with no hole, eV": {"Hf159 4f": -0.13, "Hf157 4f": -0.36, "Ti131 2p": -0.15, "O148 1s": -0.38, "O182 1s": -0.09, "O175 1s": -0.16, "O361 1s": -0.06, "O183 1s": -0.11, "O360 1s": -0.07, "Ti127 2p": -0.22, "Hf161 4f": -0.02, "N106 1s": -0.04, "Ti126 2p": 0.06, "Zr193 3d": 0.01, "Ti128 2p": -0.33, "Hf160 4f": -0.16}}], "agreement_of_the_functionals_on_the_changes": {"margin": 0.1, "all methods": {"on_each_atom's_sign": {"agree": 3, "disagree": 0}, "on_each_pair's_order": {"agree": 0, "disagree": 0, "too_close_to_tell": 3}}, "LAK against r²SCAN": {"on_each_atom's_sign": {"agree": 3, "disagree": 0}, "on_each_pair's_order": {"agree": 2, "disagree": 0, "too_close_to_tell": 1}, "mean_difference": 0.00333, "mean_absolute_difference_as_percent_of_the_mean_size": 7.5, "mean_absolute_difference_in_changes_between_atoms_as_percent_of_their_mean_size": 28.6}, "PBEsol against r²SCAN": {"on_each_atom's_sign": {"agree": 3, "disagree": 0}, "on_each_pair's_order": {"agree": 0, "disagree": 0, "too_close_to_tell": 3}, "mean_difference": 0.02, "mean_absolute_difference_as_percent_of_the_mean_size": 15.1, "mean_absolute_difference_in_changes_between_atoms_as_percent_of_their_mean_size": 52.4}}, "median minutes for one hole on 32 CPUs, with each functional starting from the last one's orbitals": {"PBEsol": 29.0, "r²SCAN": 27.1, "LAK": 25.3}, "run_times": ["single points of the ground state in VASP, in PBEsol, then r²SCAN, then LAK, 2 runs (374 atoms): 4,532 to 4,543 s each on 32 vCPUs (AMD EPYC).", "single points with a core hole in VASP, in PBEsol, then r²SCAN, then LAK, 14 runs (374 atoms): 2,903 to 10,112 s each on 32 vCPUs (AMD EPYC, Intel Xeon)."]}